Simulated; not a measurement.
{"formula": "CsRb2BO3", "space_group": "Pmmn", "property": "spin–orbit splittings at the band edges", "method": {"name": "r²SCAN with spin–orbit coupling", "program": "dft", "known_error": "In our tests on 11 semiconductors with no atom heavier than tellurium, r²SCAN's split-off energies were typically 5% under the measured ones (in Carrier and Wei, arXiv:cond-mat/0403409), while its gaps are usually too narrow, and its spin splittings have had only one test against measurement (Sakano et al., arXiv:1205.3005)."}, "notes": ["The bands, and so the gap, were made self-consistent with spin–orbit coupling, with no atom moved.", "The crystal has an inversion, which with time reversal keeps every level twofold, so no band's spins are split.", "Coordinates of k are in the reciprocal axes of the conventional cell.", "The remaining notes are on the crystal's structure and ground state.", "The gap in r²SCAN is typically 20 to 30% too narrow, by our tests."], "values": {"r²SCAN_gap_without_the_coupling_eV": 3.06, "r²SCAN_gap_with_the_coupling_eV": 3.06, "valence_top_at": "zone-boundary point k = (0, 0, 0.5)", "conduction_bottom_at": "Γ", "valence_spin_splitting_meV": 0, "valence_spin_splitting_coefficient_α_eV_Å": 0, "conduction_spin_splitting_meV": 0, "conduction_spin_splitting_coefficient_α_eV_Å": 0}, "structure": {"origin_choice": 2, "cell": {"a": 6.247, "b": 7.112, "c": 6.432}, "sites": [["Cs", "2a", 0.25, 0.25, 0.0786], ["Rb", "4e", 0.25, 0.5186, 0.6233], ["B", "2b", 0.25, 0.75, 0.1825], ["O", "2b", 0.25, 0.75, 0.9668], ["O", "4f", 0.5575, 0.25, 0.7064]], "relaxed_in": "r²SCAN", "starting_structure": "a calculated one, made by putting other elements into a structure from the Materials Project or the Crystallography Open Database and relaxing it with the learned potential PET-OMat"}, "ground_state": {"method": "r²SCAN", "program": "dft", "energy_above_hull_meV_per_atom": 18, "magnetic_order": "none"}, "notes_on_the_results": {"notes": ["Without the coupling, neither edge is a threefold level that lies clear of the other bands, so no split-off energy is given."]}, "run_times": {"this_property": ["r²SCAN+SOC single point with band energies (14 atoms, 36 k-points, with a search for the band edges over many further k-points): 11 s on 16 vCPUs (Intel Xeon)."]}}